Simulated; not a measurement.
{"formula": "Sr2PtAlO6", "space_group": "P-1", "property": "plasma frequency and Fermi velocity", "method": {"name": "r²SCAN", "program": "The DFT code and BoltzTraP2 26.3.1", "known_error": "In our tests on 28 metals, its plasma frequencies missed the measured ones by 13% in the median and were mostly too high, most of all in the magnets Fe and FeSn, at 1.7 and 2.6 times the measured."}, "notes": ["BoltzTraP2 interpolated the bands from 868 irreducible k-points. The sums over the Fermi surface are at 300 K, without spin–orbit coupling. The plasma frequency is Drude's, unscreened. All electrons are taken to have one mean free path λ, which isn't calculated. Correlations that make electrons heavier are left out.", "The remaining notes are on the crystal's structure and ground state.", "The crystal's structure is within 0.1 Å of space group C2/m."], "values": {"plasma_frequency_eV": 2.31, "rms_fermi_velocity_1e5_m_per_s": 2.16, "resistivity_times_mean_free_path_1e-16_ohm_m2": 20.2, "lowest_plasma_frequency_eV": 2.27, "highest_plasma_frequency_eV": 2.35, "resistivity_times_mean_free_path_along_best_axis_1e-16_ohm_m2": 19.5, "resistivity_times_mean_free_path_along_worst_axis_1e-16_ohm_m2": 21.0}, "structure": {"cell": {"a": 5.455, "b": 5.457, "c": 5.458, "alpha": 60.03, "beta": 60.21, "gamma": 60.09}, "sites": [["Sr", "2i", 0.2499, 0.2499, 0.2502], ["Pt", "1a", 0, 0, 0], ["Al", "1h", 0.5, 0.5, 0.5], ["O", "2i", 0.2364, 0.2739, 0.7342], ["O", "2i", 0.2477, 0.7605, 0.7295], ["O", "2i", 0.2812, 0.7479, 0.2295]], "relaxed_in": "r²SCAN", "starting_structure": "a calculated one from the Alexandria database"}, "ground_state": {"method": "r²SCAN", "program": "dft", "energy_above_hull_meV_per_atom": 6, "magnetic_order": "none"}, "notes_on_the_results": {"notes": ["The plasma frequency is 2.35 eV at 14° from [10−1], 2.30 at 19° from the normal to the ac plane and 2.27 at 7° from [111], with a root mean square of 2.31. On their own k-mesh, these sums have 0.50 states per eV and atom at the Fermi level.", "The resistivity times λ is 19.5 × 10⁻¹⁶ Ω m² at 10° from [10−1], 20.1 at 22° from [01−1] and 21.0 at 8° from [111], with a harmonic mean of 20.2.", "The remaining notes are on the crystal's structure and ground state.", "Spin–orbit coupling takes the ground state's density of states at the Fermi level from 0.49 to 0.33 per eV per atom."]}, "run_times": {"this_property": ["r²SCAN single point with band energies, 3 runs (10 atoms, 7×7×7 k-mesh): from 12 s (bands at 320 k-points) to 22 s (bands at 868 k-points) on 16 vCPUs (AMD EPYC), summing to 49 s.", "BoltzTraP2, band interpolation and Boltzmann transport, 2 runs (10 atoms, 3 bands): 3 s (365 irreducible k-points) and 4 s (868 irreducible k-points) on 4 vCPUs (Intel Xeon).", "Together these used 14 vCPU-minutes."]}}